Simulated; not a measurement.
{"formula": "Ag3NSeO3", "space_group": "R3c", "property": "pair of antisites", "of": {"defect": "N and O on each other's sites", "charge": 0}, "method": {"name": "r²SCAN supercell, relaxed in a fixed cell", "program": "dft", "known_error": "It wasn't checked against measurement; in our tests larger cells changed it by up to 0.52 eV, and may change it by more where the two atoms aren't neighbours or leave their sites."}, "notes": ["Two nearby atoms of unlike elements, from among N and O, were exchanged in a supercell of 64 atoms that repeats every 10.5 Å, and all atoms were relaxed in the fixed cell.", "Only the neutral defect was calculated, though in a crystal with a gap a charged one may cost less.", "The remaining notes are on the crystal's structure and ground state.", "r²SCAN puts Cu's and Ag's filled d levels too high, so such a compound's gap is typically 0.8 to 1.5 eV too narrow, and can close."], "structure": {"cell": {"a": 8.462, "c": 11.555}, "sites": [["Ag", "18b", 0.0609, 0.2614, 0], ["N", "6a", 0, 0, 0.068], ["Se", "6a", 0, 0, 0.2174], ["O", "18b", 0.0733, 0.2086, 0.2726]], "relaxed_in": "r²SCAN", "starting_structure": "a measured one from the Crystallography Open Database"}, "values": {"energy_to_exchange_two_nearby_atoms_eV": 0.62}, "ground_state": {"method": "r²SCAN", "program": "dft", "energy_above_hull_meV_per_atom": 327, "magnetic_order": "none"}, "notes_on_the_results": {"notes": ["The pair is N–O (2.83 Å), whose exchange takes 0.62 eV.", "The mean distance to the atoms that were nearest to each site goes from 1.73 to 1.75 Å with O on N's site (1 Se) and from 1.68 to 1.68 Å with N on O's site (1 Se). The only distance that shortens by 0.4 Å or more, to under 3.6 Å, is Ag–Se, from 3.83 to 3.42 Å.", "The crystal's gap in r²SCAN is 0.94 eV, and the swap leaves no level deep in it, and no free electrons or holes.", "A learned potential (PET-OMat) finds the crystal itself ready to distort, which may be its own error, so DFT started from the undistorted crystal. Other minima weren't looked for, and one may be lower. The relaxation kept any symmetry that the pair has, which may be all that stops its atoms from going back."]}, "run_times": {"this_property": ["The learned potential PET-OMat, relaxations of a supercell with an antisite pair (64 atoms, 1 defect position): 94 s on 16 vCPUs (AMD EPYC).", "r²SCAN relaxation in a fixed cell, 2 runs (64 atoms, 3×3×3 k-mesh): 2.1 min (6 steps) and 2.1 min (7 steps) on 16 vCPUs (AMD EPYC).", "r²SCAN single point, 3 runs (64 atoms): from 1.9 min (54 k-points) to 2.0 min (3×3×3 k-mesh, spin-polarised) on 16 vCPUs (AMD EPYC), summing to 5.7 min.", "r²SCAN single point (16 atoms, 108 k-points): 15 s on 4 vCPUs (AMD EPYC).", "Together these used 3.1 vCPU-hours.", "Its runs, timed or not, include those on the perfect crystal."]}}